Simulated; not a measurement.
{"formula": "Cs2Ni3S4", "space_group": "P6_3/mmc", "property": "point defect", "of": {"defect": "O on S's site", "site": ["S", "4e", 0, 0, 0.1548]}, "method": {"name": "HSE06 supercell at one k-point, with the atoms held where r²SCAN+rVV10 left them after a search in PBEsol, and corrected for its size", "program": "VASP 6.6.1, with our DFT code for the band gap and the permittivities, and pydefect 0.10.1 for the correction", "known_error": "This sort of defect wasn't checked systematically, but donors' levels deeper than 0.1 eV were 0.3 eV from measured ones on average, and anion vacancies' 0.5 eV; it binds localised holes less deeply than our study in r²SCAN, by up to 2 eV in the widest gaps."}, "notes": ["Charges from +2 to −2 were calculated, in a supercell of 54 atoms whose images lie 10.1 Å apart. There, at one mean-value k-point, away from Γ, VASP relaxed 13 defect structures with PBEsol, and then, with r²SCAN+rVV10, the best at each charge that the defect held. A relaxation stops, often at its first step in the second functional, once it is predicted to gain under 4 meV more in the first or 8 meV in the second, and that gain is counted. One that runs out of steps may have up to 50 meV left. The size correction (after Kumagai and Oba) uses a static permittivity of 6.4 to 8.9 by axis. Of two sites it is on the one that is lowest at a charge of 0, by 0.02 eV in PBEsol. Its other charges were started only there, and on another site its levels may differ.", "An electron that might trap itself beside it wasn't sought. Only the nearest neighbours are listed, so longer bonds may be left out.", "The remaining notes are on the crystal's structure and ground state.", "The gap in r²SCAN+rVV10 is typically 20 to 30% too narrow, by our tests."], "caution": "Some of these results are doubtful; see the notes after them.", "values": {"host_band_gap_eV": 2.38, "stable_charges": [0], "transition_levels": []}, "structure": {"cell": {"a": 5.81, "c": 14.951}, "sites": [["Cs", "4f", "1/3", "2/3", 0.0877], ["Ni", "6h", 0.8337, 0.6674, 0.25], ["S", "4e", 0, 0, 0.1548], ["S", "4f", "1/3", "2/3", 0.6548]], "relaxed_in": "r²SCAN+rVV10", "starting_structure": "a calculated one from the Materials Project"}, "ground_state": {"method": "r²SCAN+rVV10", "program": "our DFT code", "energy_above_hull_meV_per_atom": 0, "magnetic_order": "none"}, "notes_on_the_results": {"notes": ["VASP then ran HSE06 on two of the defect's structures and on the perfect cell, with the atoms held. Those are the states that were stable in r²SCAN or might become so, and the hybrid hasn't tested any other charge. The valence-band top is the perfect cell's highest level, moved by r²SCAN's step from its k-point to the true top, and the gap of 2.4 eV is HSE06's by our DFT code.", "The defect is neutral at every Fermi level, with no level found in the gap. No positive state was found to be stable in the gap (though the crossing (+1/0) lies only 0.08 eV inside the valence band). No negative state was found to be stable in the gap.", "Counting from the valence-band top, the study from r²SCAN+rVV10's energies, in the same gap, has (+1/0) at 0.10 eV. That study's energy at a charge of +1 isn't plain r²SCAN's, whose self-interaction tends to spread a carrier. The trapped hole's energy is taken from its orbital, as calculated in the same structure without that carrier.", "At a charge of 0, it has 3 Ni at 1.92 Å, where S had 3 Ni at 2.20 Å, and lies 0.4 Å off the site.", "Another form of this crystal is 3 meV per atom lower, so this one may be unstable to a distortion that this supercell can't hold."]}, "run_times": {"this_property": ["Our DFT code, r²SCAN single point, 2 runs (18 atoms): 14 s (32 k-points) and 19 s (147 k-points) on 4 vCPUs (AMD EPYC).", "Our DFT code, r²SCAN single point with band energies, 3 runs (18 atoms, 32 k-points): from 10 s (bands at 33 k-points) to 11 s (bands at 42 k-points) on 16 vCPUs (AMD EPYC), summing to 31 s.", "Our DFT code, HSE06 single point with band energies (18 atoms, 50 k-points, bands at 3 k-points): 3.4 min on 16 vCPUs (AMD EPYC).", "Our DFT code, r²SCAN single point with band energies (18 atoms, 50 k-points, bands at 4 k-points): 12 s on 4 vCPUs (AMD EPYC).", "Our DFT code, r²SCAN DFPT Γ-point phonons, permittivity and Born charges with their ground state (18 atoms, 81 k-points, further k-points of its own for the field's response): 85 s on 16 vCPUs (AMD EPYC).", "pydefect, finite-size charge corrections, 16 runs: 2 to 4 s each on 4 vCPUs, summing to 40 s.", "Its runs, timed or not, include those on the perfect crystal, and the semilocal search for the defect's structures."]}}